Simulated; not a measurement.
{"formula": "Rh4CuAl3", "space_group": "R-3m", "property": "relaxed structure and formation energy", "method": {"name": "r²SCAN", "program": "dft", "known_error": "On alloys and other crystals with few anions or none in our tests, it missed measured formation enthalpies by 0.05 eV per atom and volumes by 1.5% on average. Its competing phases and elements may have used any of our builds. Put on one zero, their energies agreed within 0.13 meV per atom in nine of ten, but about one magnetic run in fifty ended in another state."}, "notes": ["A learned potential took the relaxation's first steps, and DFT finished it. No distortion of lower symmetry was looked for, except any that an order of spins or orbitals brings, so the crystal may be unstable against one.", "The hull is built from a list of measured and predicted phases of these elements, in the same method. Most of those were relaxed by a learned potential and then loosely by DFT, which in a few left the potential's cell as it was.", "In our tests the cohesive energies of 22 transition metals missed by 0.4 eV per atom on average, and a compound carries its elements' errors in proportion.", "The states at the Fermi level are averaged over about 0.1 eV.", "A label such as Rh1 counts that element's sites, in the structure's order.", "The formation energy is relative to fcc Rh, fcc Cu and fcc Al."], "structure": {"cell": {"a": 4.191, "c": 20.577}, "sites": [["Rh", "6c", 0, 0, 0.1265], ["Rh", "6c", 0, 0, 0.377], ["Cu", "3a", 0, 0, 0], ["Al", "3b", 0, 0, 0.5], ["Al", "6c", 0, 0, 0.2526]], "relaxed_in": "r²SCAN", "before_relaxation": {"source": "a guess, made by putting other elements into another crystal's structure, and relaxing or resizing it with learned potentials", "space_group": "R-3m", "cell": {"a": 4.201, "c": 20.616}, "sites": [["Rh", "6c", 0, 0, 0.1268], ["Rh", "6c", 0, 0, 0.3778], ["Cu", "3a", 0, 0, 0], ["Al", "3b", 0, 0, 0.5], ["Al", "6c", 0, 0, 0.2535]]}}, "values": {"formation_energy_eV_per_atom": -0.917, "energy_above_hull_meV_per_atom": 0, "cohesive_energy_eV_per_atom": 5.47, "band_gap_eV": 0.0, "states_at_fermi_level_per_eV_per_atom": 0.34, "unenhanced_sommerfeld_coefficient_mJ_per_K2_per_mol_of_atoms": 0.8, "density_g_per_cm3": 8.85, "volume_Å3_per_atom": 13.04, "magnetic_order": "none", "dimensions_of_bonding": 3, "is_polar": false, "nearest_neighbours_Å": {"Rh–Al": 2.53, "Rh–Cu": 2.58}, "neighbours": {"Rh1": "7 Al (3 at 2.56 and 4 at 2.60 Å), 1 Cu at 2.60 Å and 6 Rh (3 at 2.93 and 3 at 2.96 Å)", "Rh2": "5 Al (1 at 2.53, 3 at 2.54 and 1 at 2.56 Å), 3 Cu at 2.58 Å and 6 Rh (3 at 2.96 and 3 at 3.01 Å)", "Cu": "8 Rh (6 at 2.58 and 2 at 2.60 Å) and 6 Al at 2.93 Å", "Al1": "8 Rh (2 at 2.53 and 6 at 2.56 Å) and 6 Al at 3.00 Å", "Al2": "8 Rh (3 at 2.54, 1 at 2.56 and 4 at 2.60 Å), 3 Cu at 2.93 Å and 3 Al at 3.00 Å"}, "lowest_mixture_of_other_formulas": [{"formula": "Rh6CuAl5", "space_group": "Cmmm", "share_of_atoms": 0.9, "formation_energy_eV_per_atom": -1.013, "structure_is_by_analogy": true}, {"formula": "Cu", "share_of_atoms": 0.05}, {"formula": "Rh", "share_of_atoms": 0.05}], "energy_above_that_mixture_meV_per_atom": -5}, "notes_on_the_results": {"notes": ["Another structure of this formula, one from Alexandria in space group Pmmm, lies 15 meV per atom above the crystal.", "The relaxed crystal is itself among the listed phases, one built by analogy with a form of Sc₃Rh₄Cu.", "No lower state came from starting with parallel spins."]}, "run_times": {"relaxation_and_ground_state": ["The learned potential PET-MAD, first guess at the structure, which DFT may not use (8 atoms): 9 s on 4 vCPUs (AMD EPYC).", "r²SCAN single point, 5 runs (8 atoms): from 6 s (338 k-points, light settings) to 10 s (864 k-points) on 4 vCPUs (AMD EPYC), summing to 39 s.", "r²SCAN relaxation (8 atoms, 392 k-points, 5 steps): 13 s on 4 vCPUs (AMD EPYC).", "r²SCAN single point with band energies (8 atoms, 500 k-points, bands at 213 k-points): 13 s on 4 vCPUs (AMD EPYC).", "Together these used 4.9 vCPU-minutes."]}}